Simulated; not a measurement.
{"formula": "BaYAgF6", "space_group": "P-31c", "property": "band gap", "method": {"name": "HSE06, without phonons or spin–orbit coupling, but for the values that name the coupling", "program": "dft", "known_error": "In our tests on ten ionic halides to which it gave 4 to 6 eV, HSE06 was 1.1 to 2.6 eV narrower than the measured band gap."}, "values": {"band_gap_eV": 5.16, "gap_type": "direct", "valence_top_at": "Γ", "conduction_bottom_at": "Γ", "least_direct_gap_eV": 5.16, "band_gap_with_spin_orbit_eV": 5.08}, "structure": {"cell": {"a": 6.034, "c": 11.057}, "sites": [["Ag", "2c", "1/3", "2/3", 0.25], ["Ba", "2b", 0, 0, 0], ["Y", "2d", "2/3", "1/3", 0.25], ["F", "12i", 0.0359, 0.3664, 0.6393]], "relaxed_in": "r²SCAN", "starting_structure": "a calculated one from the Alexandria database"}, "ground_state": {"method": "r²SCAN", "program": "dft", "energy_above_hull_meV_per_atom": 131, "band_gap_eV": 3.65, "magnetic_order": "none"}, "notes_on_the_results": {"notes": ["The gap with spin–orbit coupling is HSE06's, less the 0.08 eV that the coupling takes from the gap in r²SCAN on this structure."]}, "run_times": {"this_property": ["HSE06 single point with band energies (18 atoms, 18 k-points, bands at 2 k-points): 21 s on 16 vCPUs (AMD EPYC).", "r²SCAN+SOC single point with band energies (18 atoms, 32 k-points, with a search for the band edges over many further k-points): 15 s on 16 vCPUs (AMD EPYC).", "Together these used 9.6 vCPU-minutes.", "Of these, the runs added for a study of the band edges with spin–orbit coupling (methods run: r²SCAN+SOC) used 4.0 vCPU-minutes.", "A calculation may also rest on runs that weren't added for it."]}}